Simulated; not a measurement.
{"formula": "AgMnHF6", "space_group": "P1", "property": "refractive index and optical absorption", "method": {"name": "r²SCAN+U by independent particles, moved to HSE06's gap, without excitons, local fields, phonons or spin–orbit coupling", "program": "dft", "known_error": "We have no test on magnets, and in our tests on 54 other crystals with direct gaps over 1.2 eV, it missed the refractive index measured below the gap by 3% on average."}, "notes": ["HSE06 can hold up moments and open a false gap in a compound that is really a metal, as many with one d electron or a mixed valence are.", "The onsets share the error of HSE06's gap. In our tests on 44 magnetic insulators of 3d metals, HSE06 missed the measured gap, mostly an edge of absorption, by 0.7 eV on average, and was usually too wide.", "Coordinates of k are in the reciprocal axes of the conventional cell.", "The remaining notes are on the crystal's structure and ground state.", "r²SCAN+U can choose the wrong magnetic order, or give one to a crystal that really has none."], "caution": "Some of these results are doubtful; see the notes after them.", "structure": {"cell": {"a": 4.957, "b": 5.051, "c": 5.051, "alpha": 100.43, "beta": 115.34, "gamma": 89.71}, "sites": [["Ag", "1a", 0, 0, 0], ["Mn", "1a", 0.3502, 0.4798, 0.6742], ["H", "1a", 0.8506, 0.5184, 0.2063], ["F", "1a", 0.0704, 0.237, 0.6442], ["F", "1a", 0.3141, 0.7109, 0.9857], ["F", "1a", 0.3661, 0.2639, 0.3412], ["F", "1a", 0.6239, 0.7318, 0.6808], ["F", "1a", 0.6934, 0.3088, 0.9762], ["F", "1a", 0.9898, 0.67, 0.3609]], "relaxed_in": "r²SCAN+U (U = 1.7 eV on Mn)", "starting_structure": "a calculated one from the Alexandria database"}, "values": {"refractive_index_at_long_wavelengths": 2.04, "electronic_permittivity": 4.27, "refractive_index_at_589_nm": 2.33, "refractive_index_at_589_nm_by_polarisation": {"at 42° from a": 2.28, "at 26° from c": 1.87, "at 34° from b": 2.91}, "birefringence_at_long_wavelengths": 0.823, "birefringence_at_589_nm": 1.04, "abbe_number": null, "onset_of_direct_absorption_at_1_per_μm_eV": 1.63, "onset_above_band_gap_eV": 0.0, "onset_of_direct_absorption_at_10_per_μm_eV": 1.75, "direct_absorption_at_589_nm_per_μm": 26, "efficiency_of_an_ideal_solar_cell_0.5_μm_thick_by_direct_absorption_percent": 30.1}, "ground_state": {"method": "r²SCAN+U", "program": "dft", "energy_above_hull_meV_per_atom": 40, "magnetic_order": "ferrimagnetic"}, "notes_on_the_results": {"notes": ["Every transition is moved up by 1.37 eV, which makes the least direct gap 1.63 eV, as in HSE06. That is also its band gap.", "The transition across r²SCAN+U's least direct gap, at the zone-boundary point k = (0, 0, 0.5), is weak: its Kane energy 2|p|²/m is 0.26 eV, as a mean over polarisations. No transition at that point up to 3.0 eV higher has a mean Kane energy of 1 eV.", "Some polarisation reaches 1 per μm at 1.63 eV, and at 1.78 eV all of them do, a spread of 0.16 eV. The first polarisation lies at 47° from a and the last at 42° from b, 88° apart.", "Up to 9 eV, the mean ε₂, smoothed by 0.1 eV, has 6 peaks, of which the lowest in energy and the most prominent are 6.8 at 2.0 eV, 1.7 at 5.4 eV, 1.6 at 7.3 eV and 1.8 at 8.2 eV.", "Light of 589 nm lies above the direct gap, so the index there is the real part of a complex one, which we haven't tested and which can change fast with the wavelength. The mean index doesn't rise from 656 nm to 486, where it is 2.75 and 1.29, so it has no Abbe number.", "The mean indices, the absorption, its onsets and the efficiency are from n and k averaged over the three principal polarisations, whose permittivities are the eigenvalues of the complex tensor. The electronic permittivity is the mean of those eigenvalues in the static limit, and so needn't be the mean index squared. At 589 nm the three polarisations have indices of 1.88, 2.29 and 2.84, and coefficients 4πk/λ of 4.3, 20 and 54 per μm. The principal polarisations aren't all linear here, so their indices differ from those of linear ones, which give the birefringence. The onsets that are given for single polarisations are for linear ones, which needn't be these. Where the polarisations differ much, a real film or powder can be far from their mean, depending on its grains' size and orientation.", "Sunlight (AM1.5G) offers 24.6 mA/cm² above the band gap of 1.63 eV, of which a film 500 nm thick on a mirror, with no reflection at its front, absorbs 24.6. With only the radiative loss of a perfect absorber with that gap, a film's efficiency would be 30.1%. That is as uncertain as the absorption near the edge.", "The shift exceeds the gap that it corrects, so the strength of the absorption near the edge is uncertain. Where that absorption is strong, the index is uncertain too, even at long wavelengths. In a magnet one shift for all transitions is crude, and those within an ion's own shell, which colour many such crystals, are missing.", "The remaining notes are on the crystal's structure and ground state.", "The crystal has moments on Ag, which has no U, and in our tests on such compounds so narrow a gap in r²SCAN+U was typically a seventh of HSE06's."]}, "run_times": {"this_property": ["HSE06 single point with band energies (9 atoms, 64 k-points, bands at 3 k-points, spin-polarised): 34 s on 16 vCPUs (Intel Xeon).", "r²SCAN+U single point with independent-particle optics (9 atoms, 336 k-points, 71 bands, k·p interpolation between the k-points, spin-polarised): 75 s on 16 vCPUs (Intel Xeon).", "r²SCAN+U single point with independent-particle optics (9 atoms, 336 k-points, 1 k-point for the optics, 16 empty bands, spin-polarised): 1.7 min on 16 vCPUs (Intel Xeon).", "Together these used 57 vCPU-minutes."]}}